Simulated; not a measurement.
{"formula": "RbTbS2", "space_group": "R-3m", "property": "Bader charges", "method": {"name": "r²SCAN+rVV10, with Bader's analysis of the density", "program": "our DFT code", "known_error": "In our tests on ten compounds of lanthanides with 4f in the core, our DFT code's charge on the lanthanide was 0.03 to 0.08 e higher than VASP's, and no other element's differed by more."}, "notes": ["A Bader charge is not an oxidation state: in a salt it's usually smaller, and in an alloy it also counts how the atoms share the space.", "Our own script averages the atoms' charges, and gives any maximum of the density on a bond between two like atoms of a non-metal or metalloid to those atoms.", "The remaining notes are on the crystal's structure and ground state.", "Tb is calculated as trivalent, with its 4f electrons held in the core, so their moment and levels are left out. Its PAW file is pslibrary's, regenerated with an added f projector that was set by agreement with VASP.", "The gap in r²SCAN+rVV10 is usually too narrow, but the 4f levels that are left out, above all Pr's and Tb's, can really lie inside a wide gap, and make the real one narrower still."], "values": {"mean_charges_e": {"Rb": 0.8, "Tb": 1.96, "S": -1.38}, "mean_basin_volumes_Å3": {"Rb": 27.1, "Tb": 16.3, "S": 32.6}}, "structure": {"cell": {"a": 4.058, "c": 22.838}, "sites": [["Rb", "3a", 0, 0, 0], ["Tb", "3b", 0, 0, 0.5], ["S", "6c", 0, 0, 0.2315]], "relaxed_in": "r²SCAN+rVV10", "starting_structure": "a measured one from the Crystallography Open Database"}, "ground_state": {"method": "r²SCAN+rVV10", "program": "our DFT code", "energy_above_hull_meV_per_atom": 0, "magnetic_order_without_4f_moments": "none"}, "run_times": {"this_property": ["Our DFT code, r²SCAN+rVV10 single point with Bader charges (4 atoms, 392 k-points): 9 s on 4 vCPUs (AMD EPYC)."]}}